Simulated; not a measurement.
{"formula": "Ir3PtGe6", "space_group": "R3", "property": "relaxed structure and formation energy", "method": {"name": "r²SCAN", "program": "our DFT code", "known_error": "On alloys and other crystals with few anions or none in our tests, it missed measured formation enthalpies by 0.05 eV per atom and volumes by 1.5% on average. Its competing phases and elements may have used any of our builds. Put on one zero, their energies agreed within 0.13 meV per atom in nine of ten, but about one magnetic run in fifty ended in another state."}, "notes": ["A learned potential took the relaxation's first steps, and DFT finished it. No distortion of lower symmetry was looked for, except any that an order of spins or orbitals brings, so the crystal may be unstable against one.", "The values with spin–orbit coupling rest on a further run, with no atom moved. All the others leave it out. In our tests on six compounds, our DFT code and VASP differed by 0.01 eV per atom on average in the coupling's effect on the formation energy.", "The hull is built from a list of measured and predicted phases of these elements, in the same method. Most of those were relaxed by a learned potential and then loosely by DFT, which in a few left the potential's cell as it was.", "In our tests the cohesive energies of 22 transition metals missed by 0.4 eV per atom on average, and a compound carries its elements' errors in proportion.", "The states at the Fermi level are averaged over about 0.1 eV.", "A label such as Ir1 counts that element's sites, in the structure's order.", "The formation energy is relative to fcc Ir, fcc Pt and diamond Ge.", "Our list of phases has no other structure of this formula, so none was compared."], "structure": {"cell": {"a": 6.24, "c": 16.247}, "sites": [["Ir", "3a", 0, 0, 0], ["Ir", "3a", 0, 0, 0.1706], ["Ir", "3a", 0, 0, 0.501], ["Pt", "3a", 0, 0, 0.6717], ["Ge", "9b", 0.0053, 0.327, 0.4185], ["Ge", "9b", 0.0045, 0.6524, 0.5832]], "relaxed_in": "r²SCAN", "before_relaxation": {"source": "a calculated one from the Alexandria database", "space_group": "R3", "cell": {"a": 6.292, "c": 16.433}, "sites": [["Ir", "3a", 0, 0, 0], ["Ir", "3a", 0, 0, 0.1703], ["Ir", "3a", 0, 0, 0.5011], ["Pt", "3a", 0, 0, 0.6717], ["Ge", "9b", 0.0055, 0.3267, 0.4183], ["Ge", "9b", 0.0046, 0.6521, 0.583]]}}, "values": {"formation_energy_eV_per_atom": -0.249, "energy_above_hull_meV_per_atom": 93, "cohesive_energy_eV_per_atom": 5.28, "band_gap_eV": 0.0, "states_at_fermi_level_per_eV_per_atom": 0.46, "unenhanced_sommerfeld_coefficient_mJ_per_K2_per_mol_of_atoms": 1.09, "density_g_per_cm3": 10.98, "volume_Å3_per_atom": 18.26, "magnetic_order": "none", "formation_energy_with_spin_orbit_eV_per_atom": -0.238, "band_gap_with_spin_orbit_eV": 0.0, "states_at_fermi_level_with_spin_orbit_per_eV_per_atom": 0.48, "dimensions_of_bonding": 3, "is_polar": true, "nearest_neighbours_Å": {"Ir–Ge": 2.42, "Pt–Ge": 2.46}, "neighbours": {"Ir1": "6 Ge (3 at 2.42 and 3 at 2.54 Å) and 1 Ir at 2.77 Å", "Ir2": "6 Ge (3 at 2.42 and 3 at 2.55 Å) and 1 Ir at 2.77 Å", "Ir3": "6 Ge (3 at 2.43 and 3 at 2.56 Å) and 1 Pt at 2.77 Å", "Pt": "6 Ge (3 at 2.46 and 3 at 2.61 Å) and 1 Ir at 2.77 Å", "Ge1": "3 Ir (1 at 2.43, 1 at 2.54 and 1 at 2.55 Å) and 1 Pt at 2.46 Å", "Ge2": "3 Ir (2 at 2.42 and 1 at 2.56 Å) and 1 Pt at 2.61 Å"}, "shortest_distances_of_other_pairs_Å": {"Ge–Ge": 3.36}, "lowest_mixture_of_other_formulas": [{"formula": "Ir4Ge5", "space_group": "P-4c2", "share_of_atoms": 0.45, "formation_energy_eV_per_atom": -0.355, "structure_is_from": "the Materials Project"}, {"formula": "IrPtGe2", "space_group": "Pmc2_1", "share_of_atoms": 0.4, "formation_energy_eV_per_atom": -0.457, "structure_is_from": "OQMD"}, {"formula": "Ge", "share_of_atoms": 0.15}], "energy_above_that_mixture_meV_per_atom": 93}, "notes_on_the_results": {"notes": ["No lower state came from starting with parallel or opposed spins."]}, "run_times": {"relaxation_and_ground_state": ["The learned potential PET-MAD, first guess at the structure, which DFT may not use (10 atoms): 16 s on 4 vCPUs (AMD EPYC).", "Our DFT code, r²SCAN single point, 8 runs (10 atoms): from 22 s (4×4×4 k-mesh, spin-polarised) to 68 s (6×6×6 k-mesh, spin-polarised, light settings) on 4 vCPUs (Intel Xeon), summing to 5.3 min.", "Our DFT code, r²SCAN single point, 3 runs: from 22 s to 33 s (both of those: 20 atoms, 108 k-points, spin-polarised, light settings) on 16 vCPUs (Intel Xeon), summing to 78 s.", "Our DFT code, r²SCAN relaxation (10 atoms, 6×6×6 k-mesh, 6 steps): 13 s on 16 vCPUs (Intel Xeon).", "Our DFT code, r²SCAN single point with band energies (10 atoms, 320 k-points, bands at 246 k-points): 35 s on 16 vCPUs (Intel Xeon).", "Our DFT code, r²SCAN single point with density of states (10 atoms, 100 k-points, 800-point k-mesh for the density of states): 22 s on 16 vCPUs (Intel Xeon).", "Our DFT code, r²SCAN+SOC single point with density of states (10 atoms, 100 k-points, 800-point k-mesh for the density of states): 48 s on 16 vCPUs (Intel Xeon).", "Together these used 74 vCPU-minutes."]}}